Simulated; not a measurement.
{"formula": "VAu3", "space_group": "P4/mmm", "property": "orbital make-up of the electronic states", "method": {"name": "r²SCAN, with Löwdin's projections of the states", "program": "our DFT code", "known_error": "In our tests on 61 crystals, our DFT code and VASP agreed within 0.05 eV on a centre and 1 point on a share nine times in ten, but another choice of orbitals often changes a share by 10 to 60% of itself, and typically moves a centre by 0.1 eV, or by 0.3 for an early metal's d and 0.7 for a metal's p."}, "notes": ["Our DFT code projects the states on free atoms' orbitals, made orthogonal by Löwdin's method, and our own script averages over energy, so counts and shares are approximate.", "A shell's centre is the mean energy of the middle 80% of its filled states, over all its element's atoms, and its marks are the means around their 10% and 90% points. Its count includes its share of the bonds, so a formally empty shell has one too.", "Energies are from the Fermi level, and states are counted down to −12 eV, or −17 for V 3d. A shell may have gaps between its marks, so its centre is a mean and needn't be a level. Weight in a distant band can pull a mark far out, and the centre too.", "Densities of states are of both spins, and are converged to about 5%, except beside narrow peaks and in dips. Those at the Fermi level are averaged over about 0.1 eV, so beside a steep edge they take in its tail.", "The rest of the states lies in shells that aren't named, such as most elements' outer s, or in no orbital, as between the atoms. Most metals' empty p shells aren't projected on, so their neighbours' counts and shares take in part of that weight.", "These states are calculated without spin–orbit coupling, which would split Au 5d.", "The remaining notes are on the crystal's structure and ground state.", "r²SCAN can give a metal moments that are too large, or that the real one lacks, and can choose the wrong order."], "values": {"filled_shells": {"V 3d": {"electrons_per_atom": 3.9, "centre_eV": -1.62, "lower_mark_eV": -5.1, "upper_mark_eV": -0.5}, "Au 5d": {"electrons_per_atom": 9.7, "centre_eV": -4.61, "lower_mark_eV": -6.4, "upper_mark_eV": -2.6}}, "states_at_the_fermi_level_per_eV_per_atom": 0.37, "mean_states_per_eV_per_atom_in_ranges_from_the_fermi_level": {"−1.5 to 0 eV": 0.74, "−0.3 to 0 eV": 0.39, "0 to 0.3 eV": 0.42, "0 to 1.5 eV": 0.5}, "shares_at_the_fermi_level_percent": {"V 3d": 51, "Au 5d": 17, "the rest": 31}, "states_at_the_fermi_level_per_eV_per_atom_of_its_element": {"V 3d": 0.77, "Au 5d": 0.086}}, "structure": {"cell": {"a": 2.905, "c": 7.985}, "sites": [["V", "1a", 0, 0, 0], ["Au", "1b", 0, 0, 0.5], ["Au", "2h", 0.5, 0.5, 0.2337]], "relaxed_in": "r²SCAN", "starting_structure": "a calculated one from the Alexandria database"}, "ground_state": {"method": "r²SCAN", "program": "our DFT code", "energy_above_hull_meV_per_atom": 0, "magnetic_order": "antiferromagnetic"}, "notes_on_the_results": {"notes": ["Within 1.5 eV of the Fermi level the density of states, per eV and atom and averaged over about 0.1 eV, is highest (1.37) at −1.00 eV. It stays above half of that from −1.38 to −0.58 eV. Within 1.5 eV of the Fermi level it is lowest (0.32) at +0.80 eV."]}, "run_times": {"this_property": ["Our DFT code, r²SCAN single point with density of states (8 atoms, 405 k-points, 2,304-point k-mesh for the density of states, spin-polarised): 19 s on 16 vCPUs (AMD EPYC)."]}}